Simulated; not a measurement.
{"formula": "Ta5Si3", "space_group": "I4/mcm", "property": "relaxed structure and ground state", "method": {"name": "optB88-vdW", "program": "VASP 6.6.1", "in_general": "The crystal is relaxed with density functional theory in VASP, a plane-wave PAW code, using optB88-vdW, a nonlocal van der Waals functional, with spin. DFT starts from a learned potential's guess (PET-MAD or PET-OMat) where that lies near the starting structure, and from the starting structure too where the guess goes far. A few collinear magnetic orders are tried wherever a moment survives, and the relaxation keeps the starting symmetry unless such an order lowers it. All this is at 0 K, for perfectly ordered crystals, without zero-point energy, spin–orbit coupling or a Hubbard U. VASP gives the energies, forces and stresses, and our own optimiser moves the atoms and the cell, with the stress corrected for the finite cutoff."}, "values": {"volume_Å3_per_atom": 16.03, "density_g_per_cm3": 12.81, "formation_energy_eV_per_atom": -0.518, "band_gap_eV": 0.0, "magnetic_order": "none"}, "structure": {"cell": {"a": 6.558, "c": 11.927}, "sites": [["Ta", "4c", 0, 0, 0], ["Ta", "16l", 0.1642, 0.6642, 0.1508], ["Si", "4a", 0, 0, 0.25], ["Si", "8h", 0.3693, 0.8693, 0]], "relaxed_in": "optB88-vdW", "starting_structure": "a measured one from the Crystallography Open Database", "before_relaxation": {"space_group": "I4/mcm", "cell": {"a": 6.517, "c": 11.873}, "sites": [["Ta", "4c", 0, 0, 0], ["Ta", "16l", 0.166, 0.666, 0.15], ["Si", "4a", 0, 0, 0.25], ["Si", "8h", 0.375, 0.875, 0]]}}, "measured": ["Measured at an unlisted temperature: a = 6.517 Å and c = 11.873 Å (Planseeberichte für Pulvermetallurgie 9, 54, 1961; COD 1528331). The relaxed volume is 1.7% larger. In the measured cell, the relaxed fractional coordinates put every atom within 0.06 Å of its measured place. One Si atom's nearest Si in the measured crystal lies at 2.30 Å, and in the relaxed one those two lie 2.42 Å apart. Either the calculation or the measurement may be at fault, since published coordinates are often much less sure than the cell."], "notes_on_the_results": {"notes": ["Relaxed Ta₅Si₃: space group I4/mcm, 16 atoms in the primitive cell, 16.03 Å³ per atom, 12.81 g/cm³", "Neighbours: Ta1 has 6 Si (4 at 2.57 and 2 at 2.98 Å) and 8 Ta at 3.04 Å. Ta2 has 5 Si (1 at 2.62, 2 at 2.65 and 2 at 2.72 Å) and 10 Ta at 2.85 to 3.47 Å. Si1 has 10 Ta (8 at 2.72 and 2 at 2.98 Å). Si2 has 1 Si at 2.42 Å and 8 Ta (2 at 2.57, 2 at 2.62 and 4 at 2.65 Å).", "Formation energy: −0.518 eV per atom, from bcc Ta (space group Im-3m) and Si (space group Fd-3m).", "Magnetism: no moments. No lower state came from starting with parallel spins.", "Band gap (optB88-vdW): none, so it is a metal. The density of states at the Fermi level, averaged over about 0.1 eV, is 0.37 per eV per atom."]}, "run_times": {"this_calculation": ["VASP, optB88-vdW single point, 4 runs (16 atoms): from 42 s (5×5×5 k-mesh, light settings) to 3.0 min (16 k-points, spin-polarised, light settings) on 32 vCPUs, summing to 7.1 min.", "The learned potential PET-OMat, finite-difference Hessian to precondition DFT's relaxation, 2 runs (16 atoms): 8 s each on 4 vCPUs (Intel Xeon).", "VASP, optB88-vdW relaxation, 2 runs (16 atoms, 3 steps): 2.5 min (75 k-points) and 4.8 min (200 k-points) on 32 vCPUs (AMD EPYC).", "VASP, optB88-vdW single point with band energies (16 atoms, 200 k-points, bands at 61 k-points): 2.5 min on 32 vCPUs (Intel Xeon).", "Together these used 9.0 vCPU-hours."]}}